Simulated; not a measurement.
{"formula": "GdY2N3", "space_group": "P-3m1", "property": "refractive index and optical absorption", "method": {"name": "r²SCAN by independent particles, moved to HSE06's gap, without excitons, local fields, phonons or spin–orbit coupling", "program": "dft", "known_error": "We have no test on magnets, and in our tests on 54 other crystals with direct gaps over 1.2 eV, it missed the refractive index measured below the gap by 3% on average."}, "notes": ["In a magnet one shift for all transitions is crude, and those within an ion's own shell, which colour many such crystals, are missing. r²SCAN misplaces the f levels of Gd, so the transitions from or to them are unreliable.", "The remaining notes are on the crystal's structure and ground state.", "r²SCAN can choose the wrong magnetic order, or give one to a crystal that really has none."], "caution": "The crystal's structure or ground state is in some doubt; see the notes after the results.", "structure": {"cell": {"a": 3.48, "c": 8.529}, "sites": [["Gd", "1a", 0, 0, 0], ["Y", "2d", "1/3", "2/3", 0.3348], ["N", "1b", 0, 0, 0.5], ["N", "2d", "1/3", "2/3", 0.8305]], "relaxed_in": "r²SCAN", "starting_structure": "a calculated one from the Open Quantum Materials Database"}, "values": {"refractive_index_at_long_wavelengths": 3.01, "electronic_permittivity": 9.06, "refractive_index_at_589_nm": 3.02, "birefringence_at_long_wavelengths": 0.014, "birefringence_at_589_nm": 0.005, "abbe_number": null, "onset_of_direct_absorption_at_1_per_μm_eV": 1.17, "onset_above_band_gap_eV": 0.47, "onset_of_direct_absorption_at_10_per_μm_eV": 1.67, "direct_absorption_at_589_nm_per_μm": 19, "efficiency_of_an_ideal_solar_cell_0.5_μm_thick_by_direct_absorption_percent": 15.6}, "ground_state": {"method": "r²SCAN", "program": "dft", "energy_above_hull_meV_per_atom": 3, "magnetic_order": "ferromagnetic", "kind_of_order_is_decided_in_this_method": false}, "notes_on_the_results": {"notes": ["Every transition is moved up by 0.57 eV, which makes the least direct gap 1.17 eV, as in HSE06. The band gap in HSE06 is 0.69 eV, and without phonons nothing is absorbed between the two.", "The transition across r²SCAN's least direct gap, at M, is allowed: its Kane energy 2|p|²/m is 3.35 eV, as a mean over polarisations (3.4 across c and 3.3 along c). That is summed over the 2 transitions within about 0.03 eV of the lowest.", "Up to 8 eV, the mean ε₂, smoothed by 0.1 eV, has a peak of 5.5 at 2.0 eV.", "Light of 589 nm lies above the direct gap, so the index there is the real part of a complex one, which we haven't tested and which can change fast with the wavelength. The mean index doesn't rise from 656 nm to 486, where it is 3.18 and 2.80, so it has no Abbe number.", "Sunlight (AM1.5G) offers 60.8 mA/cm² above the band gap of 0.69 eV, of which a film 500 nm thick on a mirror, with no reflection at its front, absorbs 41.4 by direct transitions. With only the radiative loss of a perfect absorber with that gap, a film's efficiency would be 15.6%. With so indirect a gap a real film also absorbs with a phonon's help, as silicon does, and could be far more efficient.", "The onsets share the error of HSE06's gap. In our tests on 27 semiconductors to which it gave under 1 eV, HSE06 missed the measured gap by 0.2 eV on average.", "The remaining notes are on the crystal's structure and ground state.", "The magnetic order is undecided, since the lowest states are too close to rank with confidence.", "The gap depends on the order: in r²SCAN and on the same k-points, another state, with opposed spins and no net moment, has a gap that is 0.27 eV wider.", "In r²SCAN, a gap as narrow as this crystal's is often half the real one, or less."]}, "run_times": {"this_property": ["HSE06 single point with band energies, 2 runs (6 atoms, 72 k-points, bands at 1 k-point, spin-polarised): 8 to 26 s each on 16 vCPUs.", "PBEsol+U single point, 2 runs (6 atoms, 36 k-points, spin-polarised): 3 s each on 4 vCPUs (AMD EPYC).", "PBEsol+U search for the lowest filling of the orbitals (6 atoms, 36 k-points, spin-polarised, light settings): 4 s on 4 vCPUs (Intel Xeon).", "r²SCAN single point with independent-particle optics (6 atoms, 576 k-points, 73 bands, k·p interpolation between the k-points, spin-polarised): 39 s on 4 vCPUs (AMD EPYC).", "r²SCAN single point with independent-particle optics (6 atoms, 576 k-points, 1 k-point for the optics, 31 empty bands, spin-polarised): 25 s on 4 vCPUs (AMD EPYC).", "Together these used 14 vCPU-minutes."]}}